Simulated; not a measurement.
{"formula": "Mg15Zr", "space_group": "P-6m2", "property": "relaxed structure and formation energy", "method": {"name": "r²SCAN", "program": "dft", "known_error": "On alloys and other crystals with few anions or none in our tests, it missed measured formation enthalpies by 0.05 eV per atom and volumes by 1.5% on average. Its competing phases and elements may have used any of our builds. Put on one zero, their energies agreed within 0.13 meV per atom in nine of ten, but about one magnetic run in fifty ended in another state."}, "notes": ["A learned potential took the relaxation's first steps, and DFT finished it. No distortion of lower symmetry was looked for, except any that an order of spins or orbitals brings, so the crystal may be unstable against one.", "The hull is built from a list of measured and predicted phases of these elements, in the same method. Most of those were relaxed by a learned potential and then loosely by DFT, which in a few left the potential's cell as it was.", "In our tests the cohesive energies of 22 transition metals missed by 0.4 eV per atom on average, and a compound carries its elements' errors in proportion.", "The states at the Fermi level are averaged over about 0.1 eV.", "A label such as Mg1 counts that element's sites, in the structure's order.", "The formation energy is relative to hcp Mg and ω-Zr (lower in r²SCAN than its usual form).", "Our list of phases has no other structure of this formula, so none was compared.", "The relaxed crystal is itself among the listed phases, one from the Materials Project."], "structure": {"cell": {"a": 6.398, "c": 10.168}, "sites": [["Mg", "1a", 0, 0, 0], ["Mg", "2h", "1/3", "2/3", 0.2555], ["Mg", "3j", 0.4992, 0.5008, 0], ["Mg", "3k", 0.5037, 0.4963, 0.5], ["Mg", "6n", 0.836, 0.164, 0.2511], ["Zr", "1b", 0, 0, 0.5]], "relaxed_in": "r²SCAN", "before_relaxation": {"source": "a calculated one from the Materials Project", "space_group": "P-6m2", "cell": {"a": 6.386, "c": 10.167}, "sites": [["Mg", "1a", 0, 0, 0], ["Mg", "2h", "1/3", "2/3", 0.2554], ["Mg", "3j", 0.4998, 0.5002, 0], ["Mg", "3k", 0.5037, 0.4963, 0.5], ["Mg", "6n", 0.8363, 0.1637, 0.252], ["Zr", "1b", 0, 0, 0.5]]}}, "values": {"formation_energy_eV_per_atom": 0.018, "energy_above_hull_meV_per_atom": 21, "cohesive_energy_eV_per_atom": 1.94, "band_gap_eV": 0.0, "states_at_fermi_level_per_eV_per_atom": 0.42, "unenhanced_sommerfeld_coefficient_mJ_per_K2_per_mol_of_atoms": 1.0, "density_g_per_cm3": 2.1, "volume_Å3_per_atom": 22.53, "magnetic_order": "none", "dimensions_of_bonding": 3, "is_polar": false, "nearest_neighbours_Å": {"Mg–Mg": 3.12, "Mg–Zr": 3.12}, "neighbours": {"Mg1": "12 Mg (6 at 3.13 and 6 at 3.20 Å) [anticuboctahedron]", "Mg2": "12 Mg (3 at 3.12, 3 at 3.18 and 6 at 3.20 Å) [anticuboctahedron]", "Mg3": "12 Mg at 3.16 to 3.21 Å [anticuboctahedron]", "Mg4": "10 Mg (2 at 3.12, 6 at 3.13 and 2 at 3.27 Å) and 2 Zr at 3.20 Å [anticuboctahedron]", "Mg5": "1 Zr at 3.12 Å and 11 Mg at 3.13 to 3.25 Å [anticuboctahedron]", "Zr": "12 Mg (6 at 3.12 and 6 at 3.20 Å) [anticuboctahedron]"}, "lowest_mixture_of_other_formulas": [{"formula": "Mg", "share_of_atoms": 0.875}, {"formula": "MgZr", "space_group": "P4/nmm", "share_of_atoms": 0.125, "formation_energy_eV_per_atom": -0.023, "structure_is_from": "OQMD"}], "energy_above_that_mixture_meV_per_atom": 21}, "notes_on_the_results": {"notes": ["No lower state came from starting with parallel or opposed spins. The first, coarse run had moments, which died in the relaxation."]}, "run_times": {"relaxation_and_ground_state": ["The learned potential PET-MAD, first guess at the structure, which DFT may not use (16 atoms): 14 s on 4 vCPUs (Intel Xeon).", "r²SCAN single point, 4 runs (16 atoms): from 20 s (48 k-points, spin-polarised) to 45 s (144 k-points, spin-polarised, light settings) on 4 vCPUs (AMD EPYC), summing to 1.9 min.", "r²SCAN single point, 4 runs: from 14 s (16 atoms, 847 k-points) to 38 s (32 atoms, 72 k-points, spin-polarised, light settings) on 16 vCPUs (AMD EPYC), summing to 1.7 min.", "r²SCAN relaxation, 2 runs (16 atoms, 144 k-points, spin-polarised, 5 steps): 26 to 36 s each on 16 vCPUs (AMD EPYC).", "r²SCAN single point with band energies (16 atoms, 144 k-points, bands at 88 k-points): 19 s on 16 vCPUs (AMD EPYC).", "Together these used 58 vCPU-minutes."]}}